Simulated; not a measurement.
{"formula": "YbF3", "space_group": "Pnma", "property": "a calculation that gave no result", "of": {"calculation": "the electrons' response", "settings": {"functional": "hse06"}}, "method": {"name": "the electrons' response in HSE06, for the crystal as relaxed in r²SCAN", "program": "dft"}, "notes": ["The remaining notes are on the crystal's structure and ground state.", "r²SCAN binds trivalent Yb too weakly, by about 0.6 eV for each Yb atom beyond its usual error, and divalent YbCl₂ by 0.4, in our tests against measurement. It also puts Yb's filled 4f levels too high, which narrows the gap of a compound of divalent Yb or closes it.", "Beside the open 4f shell of trivalent Ce, Eu or Yb, the gap in r²SCAN usually opens at the 4f levels, and was 4 to 8 times too narrow in our tests on five oxides.", "With spin–orbit coupling a gap in r²SCAN is usually too narrow, so it needn't be nearer the real one than the gap without.", "r²SCAN can choose the wrong magnetic order, or give one to a crystal that really has none."], "structure": {"cell": {"a": 6.062, "b": 6.785, "c": 4.598}, "sites": [["Yb", "4c", 0.1337, 0.25, 0.0445], ["F", "4c", 0.4697, 0.25, 0.8806], ["F", "8d", 0.1639, 0.5632, 0.8544]], "relaxed_in": "r²SCAN", "starting_structure": "a measured one from the Crystallography Open Database"}, "ground_state": {"method": "r²SCAN", "program": "dft", "energy_above_hull_meV_per_atom": 0, "magnetic_order": "ferromagnetic"}, "notes_on_the_results": {"notes": ["The electrons, or their response, did not reach self-consistency."]}, "run_times": {"this_calculation": ["HSE06 single point (16 atoms, 48 k-points, spin-polarised): 13 min on 16 vCPUs (AMD EPYC).", "HSE06 DFPT permittivity and Born charges with their ground state, with its SCF unconverged (16 atoms, 48 k-points, spin-polarised): 92 s on 32 vCPUs (Intel Xeon).", "HSE06 DFPT permittivity and Born charges with their ground state, stopped by an error (16 atoms, 48 k-points, spin-polarised): 36 min on 32 vCPUs (Intel Xeon).", "Together these used 24 vCPU-hours."]}}